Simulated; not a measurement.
{"formula": "Pd12Bi3Te", "space_group": "P4/mmm", "property": "orbital make-up of the electronic states", "method": {"name": "r²SCAN, with Löwdin's projections of the states", "program": "our DFT code", "known_error": "In our tests on 61 crystals, our DFT code and VASP agreed within 0.05 eV on a centre and 1 point on a share nine times in ten, but another choice of orbitals often changes a share by 10 to 60% of itself, and typically moves a centre by 0.1 eV, or by 0.3 for an early metal's d and 0.7 for a metal's p."}, "notes": ["Our DFT code projects the states on free atoms' orbitals, made orthogonal by Löwdin's method, and our own script averages over energy, so counts and shares are approximate.", "A shell's centre is the mean energy of the middle 80% of its filled states, over all its element's atoms, and its marks are the means around their 10% and 90% points. Its count includes its share of the bonds, so a formally empty shell has one too.", "Energies are from the Fermi level, and states are counted down to −12 eV, or −17 for Bi 6s, Bi 6p, Te 5s and Te 5p. A shell may have gaps between its marks, so its centre is a mean and needn't be a level. Weight in a distant band can pull a mark far out, and the centre too.", "Densities of states are of both spins, and are converged to about 5%, except beside narrow peaks and in dips. Those at the Fermi level are averaged over about 0.1 eV, so beside a steep edge they take in its tail.", "The rest of the states lies in shells that aren't named, such as most elements' outer s, or in no orbital, as between the atoms. Most metals' empty p shells aren't projected on, so their neighbours' counts and shares take in part of that weight.", "These states are calculated without spin–orbit coupling, which would split Bi 6p and Te 5p."], "values": {"filled_shells": {"Pd 4d": {"electrons_per_atom": 9.3, "centre_eV": -2.78, "lower_mark_eV": -4.7, "upper_mark_eV": -1.2}, "Bi 6s": {"electrons_per_atom": 1.7, "centre_eV": -11.5, "lower_mark_eV": -12.7, "upper_mark_eV": -3.0}, "Bi 6p": {"electrons_per_atom": 2.9, "centre_eV": -4.73, "lower_mark_eV": -6.2, "upper_mark_eV": -1.5}, "Te 5s": {"electrons_per_atom": 1.8, "centre_eV": -12.25, "lower_mark_eV": -13.2, "upper_mark_eV": -4.5}, "Te 5p": {"electrons_per_atom": 4.0, "centre_eV": -4.72, "lower_mark_eV": -6.5, "upper_mark_eV": -0.4}}, "states_at_the_fermi_level_per_eV_per_atom": 0.75, "mean_states_per_eV_per_atom_in_ranges_from_the_fermi_level": {"−1.5 to 0 eV": 0.78, "−0.3 to 0 eV": 0.68, "0 to 0.3 eV": 0.69, "0 to 1.5 eV": 0.44}, "shares_at_the_fermi_level_percent": {"Pd 4d": 60, "Bi 6p": 16, "Te 5p": 12, "Bi 6s": 1, "the rest": 10}, "states_at_the_fermi_level_per_eV_per_atom_of_its_element": {"Pd 4d": 0.6, "Bi 6s": 0.051, "Bi 6p": 0.65, "Te 5s": 0.048, "Te 5p": 1.44}}, "structure": {"cell": {"a": 4.07, "c": 16.601}, "sites": [["Pd", "1a", 0, 0, 0], ["Pd", "1b", 0, 0, 0.5], ["Pd", "2g", 0, 0, 0.2452], ["Pd", "4i", 0, 0.5, 0.1241], ["Pd", "4i", 0, 0.5, 0.3734], ["Bi", "1c", 0.5, 0.5, 0], ["Bi", "2h", 0.5, 0.5, 0.2541], ["Te", "1d", 0.5, 0.5, 0.5]], "relaxed_in": "r²SCAN", "starting_structure": "a calculated one from the Alexandria database"}, "ground_state": {"method": "r²SCAN", "program": "our DFT code", "energy_above_hull_meV_per_atom": 54, "magnetic_order": "none"}, "notes_on_the_results": {"notes": ["Within 1.5 eV of the Fermi level the density of states, per eV and atom and averaged over about 0.1 eV, is highest (1.90) at the lower end of that range. Within 1.5 eV of the Fermi level it is lowest (0.28) at the upper end of that range."]}, "run_times": {"this_property": ["Our DFT code, r²SCAN single point with density of states (16 atoms, 243 k-points, 1,024-point k-mesh for the density of states): 68 s on 16 vCPUs (Intel Xeon)."]}}